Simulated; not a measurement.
{"series": "The ions of CoOIₙ, in the gas", "what_changes": "the number of I ligands, n", "about": "These values are gathered from the members' own records, and the series may have further members that aren't given here. A pair of members is compared in the methods that have both. The methods disagree on it if two put it in opposite orders, each by more than any stated margin, and it's otherwise too close to tell if one is within that margin. Signs are counted likewise. A percentage is null where the mean size is within the margin. Agreement between methods doesn't show that they're right.", "quantities": [{"quantity": "the vertical ionisation energy, in eV", "methods_and_checks": ["Single points in PySCF, in a triple-zeta basis with diffuse functions (quadruple zeta for CCSD(T)), on ωB97X-D3(BJ) structures, with a shared spin–orbit shift and, unless the value is vertical, zero-point energy. A member may never have been made. The check that follows covers only the members that are marked as within it. On 24 measured vertical ionisation energies of transition metals' compounds (d⁰ and d¹⁰ halides and oxides, metallocenes and two carbonyls), ωB97M-V is off by a mean of 0.22 eV (2.3%), which passes the limit of 5% that was set beforehand, as do its trends."], "members": [{"member": "CoO", "note": "In the reference determinant of B2GP-PLYP-D3(BJ), CoO is a mixture of spins (⟨S²⟩ is 4.24, against 3.75 for a pure quartet), which makes B2GP-PLYP-D3(BJ) less sure.", "ωB97M-V": 8.7, "PBE0-D3(BJ)": 8.59, "r²SCAN-D4": 8.66, "B2GP-PLYP-D3(BJ)": 8.07, "CCSD(T)": 8.69}, {"member": "CoOI", "note": "The spin–orbit shift, which is only rough for a transition metal's ions, is 0.31 eV for this value. In ωB97M-V, CoOI⁺ at the neutral's structure is a mixture of spins (⟨S²⟩ is 4.70, against 3.75 for a pure quartet), and no energy is corrected for that.", "ωB97M-V": 9.65, "PBE0-D3(BJ)": 9.7, "r²SCAN-D4": 9.64, "B2GP-PLYP-D3(BJ)": 9.72, "CCSD(T)": 9.7}, {"member": "CoOI2", "note": "The methods disagree on the spin of CoOI2: the quartet is lower in PBE0-D3(BJ) and r²SCAN-D4, by up to 0.56 eV. The relaxed CoOI2 is taken as the sextet in every method. The double hybrid lies 0.90 eV outside the other functionals' range for this value. Either side may be wrong, as where one determinant describes a species badly. Its own record has more doubts.", "ωB97M-V": 9.1, "PBE0-D3(BJ)": 9.02, "r²SCAN-D4": 8.79, "B2GP-PLYP-D3(BJ)": 10.0, "CCSD(T)": 8.81}], "agreement": {"margin": 0.05, "all methods": {"on_each_member's_sign": {"agree": 3, "disagree": 0}, "on_each_pair's_order": {"agree": 2, "disagree": 1}}, "PBE0-D3(BJ) against ωB97M-V": {"on_each_member's_sign": {"agree": 3, "disagree": 0}, "on_each_pair's_order": {"agree": 3, "disagree": 0}, "mean_difference": -0.0467, "mean_absolute_difference_as_percent_of_the_mean_size": 0.9, "mean_absolute_difference_in_changes_between_members_as_percent_of_their_mean_size": 16.8}, "r²SCAN-D4 against ωB97M-V": {"on_each_member's_sign": {"agree": 3, "disagree": 0}, "on_each_pair's_order": {"agree": 3, "disagree": 0}, "mean_difference": -0.12, "mean_absolute_difference_as_percent_of_the_mean_size": 1.3, "mean_absolute_difference_in_changes_between_members_as_percent_of_their_mean_size": 31.6}, "B2GP-PLYP-D3(BJ) against ωB97M-V": {"on_each_member's_sign": {"agree": 3, "disagree": 0}, "on_each_pair's_order": {"agree": 2, "disagree": 1}, "mean_difference": 0.113, "mean_absolute_difference_as_percent_of_the_mean_size": 5.8, "mean_absolute_difference_in_changes_between_members_as_percent_of_their_mean_size": 161.1}, "CCSD(T) against ωB97M-V": {"on_each_member's_sign": {"agree": 3, "disagree": 0}, "on_each_pair's_order": {"agree": 3, "disagree": 0}, "mean_difference": -0.0833, "mean_absolute_difference_as_percent_of_the_mean_size": 1.3, "mean_absolute_difference_in_changes_between_members_as_percent_of_their_mean_size": 35.8}}}, {"quantity": "the adiabatic ionisation energy, in eV", "methods_and_checks": ["Single points in PySCF, in a triple-zeta basis with diffuse functions (quadruple zeta for CCSD(T)), on ωB97X-D3(BJ) structures, with a shared spin–orbit shift and, unless the value is vertical, zero-point energy. A member may never have been made. Each ion has the lowest form that any start reached. Other isomers weren't searched for, and may lie lower. The check that follows covers only the members that are marked as within it. On 23 measured adiabatic ionisation energies of transition metals' compounds (small oxides, carbonyls, Cp compounds and three monofluorides), ωB97M-V is off by a mean of 0.22 eV (2.9%), which passes the limit of 5% that was set beforehand, as do its trends."], "members": [{"member": "CoO", "note": "In the reference determinant of B2GP-PLYP-D3(BJ), CoO is a mixture of spins (⟨S²⟩ is 4.24, against 3.75 for a pure quartet), which makes B2GP-PLYP-D3(BJ) less sure.", "ωB97M-V": 8.7, "PBE0-D3(BJ)": 8.59, "r²SCAN-D4": 8.66, "B2GP-PLYP-D3(BJ)": 8.08, "CCSD(T)": 8.69}, {"member": "CoOI", "note": "CoOI⁺ has 1 new O–I contact at a bonding distance (1.97 Å). So this value isn't comparable with an intact ion's. ωB97M-V is 0.36 eV from CCSD(T) for this value, so the main value is unsure.", "ωB97M-V": 9.22, "PBE0-D3(BJ)": 9.4, "r²SCAN-D4": 9.82, "B2GP-PLYP-D3(BJ)": 9.8, "CCSD(T)": 9.58}, {"member": "CoOI2", "note": "CoOI2⁺ has 1 new O–I contact at a bonding distance (1.92 Å). So this value isn't comparable with an intact ion's. The methods disagree on the spin of CoOI2: the quartet is lower in PBE0-D3(BJ) and r²SCAN-D4, by up to 0.56 eV. The relaxed CoOI2 is taken as the sextet in every method. In PBE0-D3(BJ) and r²SCAN-D4, CoOI2 slid away from the electronic state that it started in.", "ωB97M-V": 8.2, "PBE0-D3(BJ)": 8.38, "r²SCAN-D4": 8.84, "B2GP-PLYP-D3(BJ)": 8.68, "CCSD(T)": 8.49}], "agreement": {"margin": 0.05, "all methods": {"on_each_member's_sign": {"agree": 3, "disagree": 0}, "on_each_pair's_order": {"agree": 2, "disagree": 1}}, "PBE0-D3(BJ) against ωB97M-V": {"on_each_member's_sign": {"agree": 3, "disagree": 0}, "on_each_pair's_order": {"agree": 3, "disagree": 0}, "mean_difference": 0.0833, "mean_absolute_difference_as_percent_of_the_mean_size": 1.8, "mean_absolute_difference_in_changes_between_members_as_percent_of_their_mean_size": 28.4}, "r²SCAN-D4 against ωB97M-V": {"on_each_member's_sign": {"agree": 3, "disagree": 0}, "on_each_pair's_order": {"agree": 2, "disagree": 1}, "mean_difference": 0.4, "mean_absolute_difference_as_percent_of_the_mean_size": 4.9, "mean_absolute_difference_in_changes_between_members_as_percent_of_their_mean_size": 66.7}, "B2GP-PLYP-D3(BJ) against ωB97M-V": {"on_each_member's_sign": {"agree": 3, "disagree": 0}, "on_each_pair's_order": {"agree": 2, "disagree": 1}, "mean_difference": 0.147, "mean_absolute_difference_as_percent_of_the_mean_size": 6.4, "mean_absolute_difference_in_changes_between_members_as_percent_of_their_mean_size": 117.6}, "CCSD(T) against ωB97M-V": {"on_each_member's_sign": {"agree": 3, "disagree": 0}, "on_each_pair's_order": {"agree": 3, "disagree": 0}, "mean_difference": 0.213, "mean_absolute_difference_as_percent_of_the_mean_size": 2.5, "mean_absolute_difference_in_changes_between_members_as_percent_of_their_mean_size": 36.3}}}, {"quantity": "the adiabatic electron affinity, in eV", "methods_and_checks": ["Single points in PySCF, in a triple-zeta basis with diffuse functions (quadruple zeta for CCSD(T)), on ωB97X-D3(BJ) structures, with a shared spin–orbit shift and, unless the value is vertical, zero-point energy. A member may never have been made. Each ion has the lowest form that any start reached. Other isomers weren't searched for, and may lie lower. The check that follows covers only the members that are marked as within it. On 36 measured adiabatic electron affinities of transition metals' compounds (mostly oxides and carbonyls, with only two halides), ωB97M-V is off by a mean of 0.20 eV (9.8%), which passes the limit of 12% that was set beforehand, as do its trends."], "members": [{"member": "CoO", "note": "In the reference determinant of B2GP-PLYP-D3(BJ), CoO is a mixture of spins (⟨S²⟩ is 4.24, against 3.75 for a pure quartet), which makes B2GP-PLYP-D3(BJ) less sure. The triplet of CoO⁻ lies too close to its quintet to be sure of its spin.", "ωB97M-V": 1.51, "PBE0-D3(BJ)": 1.56, "r²SCAN-D4": 1.58, "B2GP-PLYP-D3(BJ)": 1.95, "CCSD(T)": 1.56}, {"member": "CoOI", "ωB97M-V": 3.02, "PBE0-D3(BJ)": 2.75, "r²SCAN-D4": 2.66, "B2GP-PLYP-D3(BJ)": 2.57, "CCSD(T)": 2.87}, {"member": "CoOI2", "note": "The methods disagree on the spin of CoOI2: the quartet is lower in PBE0-D3(BJ) and r²SCAN-D4, by up to 0.56 eV. The relaxed CoOI2 is taken as the sextet in every method. In r²SCAN-D4 the adiabatic affinity is above the vertical detachment energy, by up to 0.25 eV in electronic energy, which a method's own lowest structures and states couldn't give. These are single points on ωB97X-D3(BJ)'s, so at least one of the two values is poor there. Its own record has more doubts.", "ωB97M-V": 4.62, "PBE0-D3(BJ)": 4.43, "r²SCAN-D4": 4.46, "B2GP-PLYP-D3(BJ)": 4.55, "CCSD(T)": 4.75}], "agreement": {"margin": 0.05, "all methods": {"on_each_member's_sign": {"agree": 3, "disagree": 0}, "on_each_pair's_order": {"agree": 3, "disagree": 0}}, "PBE0-D3(BJ) against ωB97M-V": {"on_each_member's_sign": {"agree": 3, "disagree": 0}, "on_each_pair's_order": {"agree": 3, "disagree": 0}, "mean_difference": -0.137, "mean_absolute_difference_as_percent_of_the_mean_size": 5.6, "mean_absolute_difference_in_changes_between_members_as_percent_of_their_mean_size": 10.3}, "r²SCAN-D4 against ωB97M-V": {"on_each_member's_sign": {"agree": 3, "disagree": 0}, "on_each_pair's_order": {"agree": 3, "disagree": 0}, "mean_difference": -0.15, "mean_absolute_difference_as_percent_of_the_mean_size": 6.4, "mean_absolute_difference_in_changes_between_members_as_percent_of_their_mean_size": 13.8}, "B2GP-PLYP-D3(BJ) against ωB97M-V": {"on_each_member's_sign": {"agree": 3, "disagree": 0}, "on_each_pair's_order": {"agree": 3, "disagree": 0}, "mean_difference": -0.0267, "mean_absolute_difference_as_percent_of_the_mean_size": 10.5, "mean_absolute_difference_in_changes_between_members_as_percent_of_their_mean_size": 28.6}, "CCSD(T) against ωB97M-V": {"on_each_member's_sign": {"agree": 3, "disagree": 0}, "on_each_pair's_order": {"agree": 3, "disagree": 0}, "mean_difference": 0.01, "mean_absolute_difference_as_percent_of_the_mean_size": 3.6, "mean_absolute_difference_in_changes_between_members_as_percent_of_their_mean_size": 9.0}}}, {"quantity": "the peak of the total cross section for ionisation by electrons, in Å²", "methods_and_checks": ["The binary-encounter-Bethe (BEB) model, on PySCF's Hartree–Fock orbitals with its threshold moved to DFT's ionisation energy, or on G₀W₀'s levels from ωB97X-D3(BJ). Both have core potentials beyond Ne. On 1 measured peak cross section of a transition metal's compound, BEB on Hartree–Fock's levels is off by 0.30 Å² (2.0%), but that is too few to judge."], "members": [{"member": "CoO", "note": "In the reference determinant of B2GP-PLYP-D3(BJ), CoO is a mixture of spins (⟨S²⟩ is 4.24, against 3.75 for a pure quartet), which makes B2GP-PLYP-D3(BJ) less sure.", "BEB on Hartree–Fock's levels": 5.41, "BEB on G₀W₀'s levels": 5.91}, {"member": "CoOI", "BEB on Hartree–Fock's levels": 9.16, "BEB on G₀W₀'s levels": 9.98}, {"member": "CoOI2", "note": "The methods disagree on the spin of CoOI2: the quartet is lower in PBE0-D3(BJ) and r²SCAN-D4, by up to 0.56 eV. The relaxed CoOI2 is taken as the sextet in every method. In PBE0-D3(BJ) and r²SCAN-D4, CoOI2 slid away from the electronic state that it started in.", "BEB on Hartree–Fock's levels": 13.4, "BEB on G₀W₀'s levels": 14.6}], "agreement": {"BEB on G₀W₀'s levels against BEB on Hartree–Fock's levels": {"on_each_member's_sign": {"agree": 3, "disagree": 0}, "on_each_pair's_order": {"agree": 3, "disagree": 0}, "mean_difference": 0.84, "mean_absolute_difference_as_percent_of_the_mean_size": 9.0, "mean_absolute_difference_in_changes_between_members_as_percent_of_their_mean_size": 8.8}}}, {"quantity": "the mean static electronic polarisability, in Å³", "methods_and_checks": ["ωB97M-V without its VV10 term, in PySCF, with all electrons in x2c-TZVPPall and diffuse functions. The polarisability is the electronic part alone, from the dipole in small static fields. The check that follows covers only the members that are marked as within it. On 16 measured polarisabilities (of hydrides, halides, three metallocenes and OsO4), ωB97M-V is off by a mean of 0.31 Å³ (3.6%), which passes the limit of 6% that was set beforehand, as do its trends."], "members": [{"member": "CoO", "note": "In the reference determinant of B2GP-PLYP-D3(BJ), CoO is a mixture of spins (⟨S²⟩ is 4.24, against 3.75 for a pure quartet), which makes B2GP-PLYP-D3(BJ) less sure.", "ωB97M-V": 6.81}, {"member": "CoOI", "ωB97M-V": 10.6}, {"member": "CoOI2", "note": "The methods disagree on the spin of CoOI2: the quartet is lower in PBE0-D3(BJ) and r²SCAN-D4, by up to 0.56 eV. The relaxed CoOI2 is taken as the sextet in every method. In PBE0-D3(BJ) and r²SCAN-D4, CoOI2 slid away from the electronic state that it started in.", "ωB97M-V": 17.8}]}]}